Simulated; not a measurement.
{"formula": "ZrTe3O8", "space_group": "Ia-3", "property": "permittivity and refractive index", "units": {}, "notes": ["The starting structure is a measured one from the Crystallography Open Database, with 48 atoms in the primitive cell.", "A method without structure_from relaxed the crystal itself. Its time sums all of its runs on this crystal, with any search of magnetic orders. A method with structure_from starts from that ground state, whose runs its time leaves out, and so does one with relaxed_again_from, which then relaxes the crystal by its own method. Runs on elements and free atoms, which many crystals share, are mostly left out too. Machines differ, so like runs' times can differ severalfold. K-points are counted before symmetry."], "notes_on_several_methods": [{"methods": ["B3LYP", "HSE06", "HSE06+D3", "HSEsol", "PBE0", "r²SCAN0", "r²SCANh"], "note": "The force constants come from a coarser k-mesh than usual, and are corrected by the change that r²SCAN shows between the two."}], "caution": "Some of these results are doubtful; see the notes after them.", "calculated": {"the local density approximation": [{"method": "LDA", "program": "dft", "structure_from": "LDA", "calculation": "the dielectric response", "qualified_as": {"refractive index": "of the electrons alone, at long wavelengths", "birefringence": "of the electrons alone, at long wavelengths; in size"}, "values": {"static permittivity": 69.7, "electronic permittivity": 5.2, "refractive index": 2.28, "birefringence": 0.0}, "vCPU_hours": 0.75, "longest_run": "LDA DFPT Γ-point phonons, permittivity and Born charges with their ground state (48 atoms, 3×3×3 k-mesh, 3×3×3 k-mesh for the density and further k-points of its own for the field's response): 2.8 min on 16 vCPUs (Intel Xeon)"}], "GGAs": [{"method": "BLYP", "program": "dft", "structure_from": "BLYP", "calculation": "the dielectric response", "qualified_as": {"refractive index": "of the electrons alone, at long wavelengths", "birefringence": "of the electrons alone, at long wavelengths; in size"}, "caution": "Some of these results are doubtful; see the notes after them.", "values": {"electronic permittivity": 4.42, "refractive index": 2.1, "birefringence": 0.0}, "vCPU_hours": 1.3, "longest_run": "BLYP DFPT Γ-point phonons, permittivity and Born charges with their ground state (48 atoms, 3×3×3 k-mesh, 3×3×3 k-mesh for the density and further k-points of its own for the field's response): 4.7 min on 16 vCPUs (Intel Xeon)", "notes_on_the_results": {"notes": ["A vibration at Γ is imaginary, at 105i cm⁻¹, so in BLYP the crystal would distort, unless zero-point motion or heat holds it.", "Other imaginary ones lie at 97i cm⁻¹."]}}, {"method": "PBE", "program": "dft", "structure_from": "PBE", "calculation": "the dielectric response", "qualified_as": {"refractive index": "of the electrons alone, at long wavelengths", "birefringence": "of the electrons alone, at long wavelengths; in size"}, "caution": "Some of these results are doubtful; see the notes after them.", "values": {"electronic permittivity": 4.57, "refractive index": 2.14, "birefringence": 0.0}, "vCPU_hours": 3.5, "longest_run": "PBE DFPT Γ-point phonons, permittivity and Born charges with their ground state (48 atoms, 3×3×3 k-mesh): 13 min on 16 vCPUs (AMD EPYC)", "notes_on_the_results": {"notes": ["A vibration at Γ is imaginary, at 72i cm⁻¹, so in PBE the crystal would distort, unless zero-point motion or heat holds it.", "Other imaginary ones lie at 66i cm⁻¹."]}}, {"method": "PBEsol", "program": "dft", "structure_from": "PBEsol", "calculation": "the dielectric response", "qualified_as": {"refractive index": "of the electrons alone, at long wavelengths", "birefringence": "of the electrons alone, at long wavelengths; in size"}, "caution": "Some of these results are doubtful; see the notes after them.", "values": {"electronic permittivity": 4.94, "refractive index": 2.22, "birefringence": 0.0}, "vCPU_hours": 0.51, "longest_run": "PBEsol DFPT Γ-point phonons, permittivity and Born charges with their ground state (48 atoms, 3×3×3 k-mesh, 3×3×3 k-mesh for the density and further k-points of its own for the field's response): 1.9 min on 16 vCPUs (AMD EPYC)", "notes_on_the_results": {"notes": ["A vibration at Γ is imaginary, at 27i cm⁻¹, so in PBEsol the crystal would distort, unless zero-point motion or heat holds it.", "Other imaginary ones lie at 16i cm⁻¹."]}}, {"method": "revPBE", "program": "dft", "structure_from": "revPBE", "calculation": "the dielectric response", "qualified_as": {"refractive index": "of the electrons alone, at long wavelengths", "birefringence": "of the electrons alone, at long wavelengths; in size"}, "caution": "Some of these results are doubtful; see the notes after them.", "values": {"electronic permittivity": 4.36, "refractive index": 2.09, "birefringence": 0.0}, "vCPU_hours": 0.44, "longest_run": "revPBE DFPT Γ-point phonons, permittivity and Born charges with their ground state (48 atoms, 3×3×3 k-mesh, 3×3×3 k-mesh for the density and further k-points of its own for the field's response): 1.7 min on 16 vCPUs (AMD EPYC)", "notes_on_the_results": {"notes": ["A vibration at Γ is imaginary, at 105i cm⁻¹, so in revPBE the crystal would distort, unless zero-point motion or heat holds it.", "Other imaginary ones lie at 96i cm⁻¹."]}}, {"method": "RPBE", "program": "dft", "structure_from": "RPBE", "calculation": "the dielectric response", "qualified_as": {"refractive index": "of the electrons alone, at long wavelengths", "birefringence": "of the electrons alone, at long wavelengths; in size"}, "caution": "Some of these results are doubtful; see the notes after them.", "values": {"electronic permittivity": 4.32, "refractive index": 2.08, "birefringence": 0.0}, "vCPU_hours": 0.47, "longest_run": "RPBE DFPT Γ-point phonons, permittivity and Born charges with their ground state (48 atoms, 3×3×3 k-mesh, 3×3×3 k-mesh for the density and further k-points of its own for the field's response): 1.8 min on 16 vCPUs (AMD EPYC)", "notes_on_the_results": {"notes": ["A vibration at Γ is imaginary, at 113i cm⁻¹, so in RPBE the crystal would distort, unless zero-point motion or heat holds it.", "Other imaginary ones lie at 104i cm⁻¹."]}}], "GGAs with dispersion forces": [{"method": "PBE+D3", "program": "dft", "structure_from": "PBE+D3", "calculation": "the dielectric response", "qualified_as": {"refractive index": "of the electrons alone, at long wavelengths", "birefringence": "of the electrons alone, at long wavelengths; in size"}, "caution": "Some of these results are doubtful; see the notes after them.", "values": {"electronic permittivity": 4.98, "refractive index": 2.23, "birefringence": 0.0}, "vCPU_hours": 2.6, "longest_run": "PBE+D3 DFPT Γ-point phonons, permittivity and Born charges with their ground state (48 atoms, 3×3×3 k-mesh, 4×4×4 k-mesh for the field's response in a reduced basis): 9.8 min on 16 vCPUs (AMD EPYC)", "notes_on_the_results": {"notes": ["A vibration at Γ is imaginary, at 35i cm⁻¹, so in PBE+D3 the crystal would distort, unless zero-point motion or heat holds it.", "Other imaginary ones lie at 27i cm⁻¹."]}}, {"method": "revPBE+D3", "program": "dft", "structure_from": "revPBE+D3", "calculation": "the dielectric response", "qualified_as": {"refractive index": "of the electrons alone, at long wavelengths", "birefringence": "of the electrons alone, at long wavelengths; in size"}, "caution": "Some of these results are doubtful; see the notes after them.", "values": {"electronic permittivity": 5.06, "refractive index": 2.25, "birefringence": 0.0}, "vCPU_hours": 0.6, "longest_run": "revPBE+D3 DFPT Γ-point phonons, permittivity and Born charges with their ground state (48 atoms, 3×3×3 k-mesh, 3×3×3 k-mesh for the density and further k-points of its own for the field's response): 2.3 min on 16 vCPUs (AMD EPYC)", "notes_on_the_results": {"notes": ["A vibration at Γ is imaginary, at 32i cm⁻¹, so in revPBE+D3 the crystal would distort, unless zero-point motion or heat holds it.", "Other imaginary ones lie at 19i cm⁻¹."]}}], "meta-GGAs": [{"method": "r²SCAN", "program": "dft", "structure_from": "r²SCAN", "calculation": "the dielectric response", "qualified_as": {"refractive index": "of the electrons alone, at long wavelengths", "birefringence": "of the electrons alone, at long wavelengths; in size"}, "caution": "Some of these results are doubtful; see the notes after them.", "values": {"electronic permittivity": 4.35, "refractive index": 2.09, "birefringence": 0.0}, "vCPU_hours": 0.72, "longest_run": "r²SCAN DFPT Γ-point phonons, permittivity and Born charges with their ground state (48 atoms, 3×3×3 k-mesh, further k-points of its own for the field's response): 2.7 min on 16 vCPUs (AMD EPYC)", "notes_on_the_results": {"notes": ["A vibration at Γ is imaginary, at 74i cm⁻¹, so in r²SCAN the crystal would distort, unless zero-point motion or heat holds it.", "Other imaginary ones lie at 69i cm⁻¹."]}}, {"method": "r²SCAN", "program": "dft", "structure_from": "r²SCAN+rVV10", "calculation": "the dielectric response", "qualified_as": {"refractive index": "of the electrons alone, at long wavelengths", "birefringence": "of the electrons alone, at long wavelengths; in size"}, "caution": "Some of these results are doubtful; see the notes after them.", "values": {"electronic permittivity": 4.51, "refractive index": 2.12, "birefringence": 0.0}, "vCPU_hours": 1.2, "longest_run": "r²SCAN+rVV10 finite-difference Γ-point phonons with their ground state (48 atoms, 3×3×3 k-mesh): 4.1 min on 16 vCPUs (Intel Xeon)", "notes_on_the_results": {"notes": ["A vibration at Γ is imaginary, at 53i cm⁻¹, so in r²SCAN+rVV10 the crystal would distort, unless zero-point motion or heat holds it.", "Other imaginary ones lie at 53i cm⁻¹."]}}, {"method": "r²SCAN", "program": "dft", "structure_from": "r²SCAN+D4", "calculation": "the dielectric response", "qualified_as": {"refractive index": "of the electrons alone, at long wavelengths", "birefringence": "of the electrons alone, at long wavelengths; in size"}, "caution": "Some of these results are doubtful; see the notes after them.", "values": {"electronic permittivity": 4.45, "refractive index": 2.11, "birefringence": 0.0}, "vCPU_hours": 1.3, "longest_run": "r²SCAN+D4 finite-difference Γ-point phonons with their ground state (48 atoms, 3×3×3 k-mesh): 4.5 min on 16 vCPUs (Intel Xeon)", "notes_on_the_results": {"notes": ["A vibration at Γ is imaginary, at 60i cm⁻¹, so in r²SCAN+D4 the crystal would distort, unless zero-point motion or heat holds it.", "Other imaginary ones lie at 58i cm⁻¹."]}}, {"method": "r²SCAN+D3", "program": "dft", "structure_from": "r²SCAN+D3", "calculation": "the dielectric response", "qualified_as": {"refractive index": "of the electrons alone, at long wavelengths", "birefringence": "of the electrons alone, at long wavelengths; in size"}, "caution": "Some of these results are doubtful; see the notes after them.", "values": {"electronic permittivity": 4.47, "refractive index": 2.11, "birefringence": 0.0}, "vCPU_hours": 0.64, "longest_run": "r²SCAN+D3 DFPT Γ-point phonons, permittivity and Born charges with their ground state (48 atoms, 3×3×3 k-mesh, 3×3×3 k-mesh for the density and further k-points of its own for the field's response): 2.4 min on 16 vCPUs (AMD EPYC)", "notes_on_the_results": {"notes": ["A vibration at Γ is imaginary, at 58i cm⁻¹, so in r²SCAN+D3 the crystal would distort, unless zero-point motion or heat holds it.", "Other imaginary ones lie at 57i cm⁻¹."]}}], "hybrid functionals": [{"method": "B3LYP", "program": "dft", "structure_from": "B3LYP", "calculation": "the dielectric response", "qualified_as": {"refractive index": "of the electrons alone, at long wavelengths", "birefringence": "of the electrons alone, at long wavelengths; in size"}, "caution": "Some of these results are doubtful; see the notes after them.", "values": {"electronic permittivity": 3.91, "refractive index": 1.98, "birefringence": 0.0}, "vCPU_hours": 40, "longest_run": "B3LYP DFPT Γ-point phonons with their ground state (48 atoms, 2×2×2 k-mesh): 60 min on 32 vCPUs (Intel Xeon)", "notes_on_the_results": {"notes": ["A vibration at Γ is imaginary, at 124i cm⁻¹, so in B3LYP the crystal would distort, unless zero-point motion or heat holds it.", "Other imaginary ones lie at 115i cm⁻¹."]}}, {"method": "HSE06", "program": "dft", "structure_from": "HSE06", "calculation": "the dielectric response", "qualified_as": {"refractive index": "of the electrons alone, at long wavelengths", "birefringence": "of the electrons alone, at long wavelengths; in size"}, "caution": "Some of these results are doubtful; see the notes after them.", "values": {"electronic permittivity": 3.96, "refractive index": 1.99, "birefringence": 0.0}, "vCPU_hours": 8.5, "longest_run": "HSE06 DFPT permittivity and Born charges with their ground state (48 atoms, 2×2×2 k-mesh): 7.3 min on 32 vCPUs (AMD EPYC)", "notes_on_the_results": {"notes": ["A vibration at Γ is imaginary, at 98i cm⁻¹, so in HSE06 the crystal would distort, unless zero-point motion or heat holds it.", "Other imaginary ones lie at 91i cm⁻¹."]}}, {"method": "HSE06+D3", "program": "dft", "structure_from": "HSE06+D3", "calculation": "the dielectric response", "qualified_as": {"refractive index": "of the electrons alone, at long wavelengths", "birefringence": "of the electrons alone, at long wavelengths; in size"}, "caution": "Some of these results are doubtful; see the notes after them.", "values": {"electronic permittivity": 4.22, "refractive index": 2.05, "birefringence": 0.0}, "vCPU_hours": 8.1, "longest_run": "HSE06 DFPT permittivity and Born charges with their ground state (48 atoms, 2×2×2 k-mesh): 7.8 min on 32 vCPUs (Intel Xeon)", "notes_on_the_results": {"notes": ["A vibration at Γ is imaginary, at 56i cm⁻¹, so in HSE06+D3 the crystal would distort, unless zero-point motion or heat holds it.", "Other imaginary ones lie at 56i cm⁻¹."]}}, {"method": "HSEsol", "program": "dft", "structure_from": "HSEsol", "calculation": "the dielectric response", "qualified_as": {"refractive index": "of the electrons alone, at long wavelengths", "birefringence": "of the electrons alone, at long wavelengths; in size"}, "caution": "Some of these results are doubtful; see the notes after them.", "values": {"electronic permittivity": 4.13, "refractive index": 2.03, "birefringence": 0.0}, "vCPU_hours": 34, "longest_run": "HSEsol DFPT Γ-point phonons with their ground state (48 atoms, 2×2×2 k-mesh): 56 min on 32 vCPUs (Intel Xeon)", "notes_on_the_results": {"notes": ["A vibration at Γ is imaginary, at 68i cm⁻¹, so in HSEsol the crystal would distort, unless zero-point motion or heat holds it.", "Other imaginary ones lie at 64i cm⁻¹."]}}, {"method": "PBE0", "program": "dft", "structure_from": "PBE0", "calculation": "the dielectric response", "qualified_as": {"refractive index": "of the electrons alone, at long wavelengths", "birefringence": "of the electrons alone, at long wavelengths; in size"}, "caution": "Some of these results are doubtful; see the notes after them.", "values": {"electronic permittivity": 3.95, "refractive index": 1.99, "birefringence": 0.0}, "vCPU_hours": 26, "longest_run": "PBE0 DFPT Γ-point phonons with their ground state (48 atoms, 2×2×2 k-mesh): 38 min on 32 vCPUs (AMD EPYC)", "notes_on_the_results": {"notes": ["A vibration at Γ is imaginary, at 99i cm⁻¹, so in PBE0 the crystal would distort, unless zero-point motion or heat holds it.", "Other imaginary ones lie at 92i cm⁻¹."]}}, {"method": "r²SCAN0", "program": "dft", "structure_from": "r²SCAN0", "calculation": "the dielectric response", "qualified_as": {"refractive index": "of the electrons alone, at long wavelengths", "birefringence": "of the electrons alone, at long wavelengths; in size"}, "caution": "Some of these results are doubtful; see the notes after them.", "values": {"electronic permittivity": 3.86, "refractive index": 1.96, "birefringence": 0.0}, "vCPU_hours": 21, "longest_run": "r²SCAN0 DFPT Γ-point phonons with their ground state (48 atoms, 2×2×2 k-mesh): 35 min on 32 vCPUs (AMD EPYC)", "notes_on_the_results": {"notes": ["A vibration at Γ is imaginary, at 99i cm⁻¹, so in r²SCAN0 the crystal would distort, unless zero-point motion or heat holds it.", "Other imaginary ones lie at 93i cm⁻¹."]}}, {"method": "r²SCANh", "program": "dft", "structure_from": "r²SCANh", "calculation": "the dielectric response", "qualified_as": {"refractive index": "of the electrons alone, at long wavelengths", "birefringence": "of the electrons alone, at long wavelengths; in size"}, "caution": "Some of these results are doubtful; see the notes after them.", "values": {"electronic permittivity": 4.1, "refractive index": 2.03, "birefringence": 0.0}, "vCPU_hours": 20, "longest_run": "r²SCANh DFPT Γ-point phonons with their ground state (48 atoms, 2×2×2 k-mesh): 32 min on 32 vCPUs (AMD EPYC)", "notes_on_the_results": {"notes": ["A vibration at Γ is imaginary, at 84i cm⁻¹, so in r²SCANh the crystal would distort, unless zero-point motion or heat holds it.", "Other imaginary ones lie at 79i cm⁻¹."]}}]}, "notes_on_the_results": {"notes_on_several_methods": [{"methods": ["BLYP", "PBE", "PBEsol", "revPBE", "RPBE", "PBE+D3", "revPBE+D3", "r²SCAN", "r²SCAN+D3", "B3LYP", "HSE06", "HSE06+D3", "HSEsol", "PBE0", "r²SCAN0", "r²SCANh"], "note": "The static permittivity is too unsure to count as a result."}]}}